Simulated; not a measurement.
{"formula": "Y2Hf2O5Se2", "space_group": "I4/mmm", "property": "point defect", "of": {"defect": "Mg on Y's site"}, "method": {"name": "r²SCAN supercell at one k-point, searched from several starting structures in PBEsol, corrected for its size, and set against HSE06's band edges", "program": "VASP 6.6.1, with our DFT code for the band edges and the permittivity, and pydefect 0.10.1 for the correction", "known_error": "Twenty-four acceptors' levels were 0.26 eV from measured ones on average, and mostly too deep, and localised holes were up to 0.8 eV too deep; formation energies were 0.5 eV off for Schottky and Frenkel pairs, nearly all in halides, and a like calculation of neutral oxygen vacancies was 0.8 eV off."}, "notes": ["Charges from +1 to −1 were calculated, in a supercell of 99 atoms whose images lie 11.8 Å apart. There, at one mean-value k-point, away from Γ, VASP relaxed nine defect structures with PBEsol, and then, with r²SCAN, the best at each charge that the defect held. A relaxation stops, often at its first step in the second functional, once it is predicted to gain under 4 meV more in the first or 8 meV in the second, and that gain is counted. One that runs out of steps may have up to 50 meV left. The size correction (after Kumagai and Oba) uses a static permittivity of 13.2 to 16.7 by axis.", "The remaining notes are on the crystal's structure and ground state.", "The gap in r²SCAN is typically 20 to 30% too narrow, by our tests.", "With spin–orbit coupling a gap in r²SCAN is usually too narrow, so it needn't be nearer the real one than the gap without."], "caution": "Some of these results are doubtful; see the notes after them.", "structure": {"cell": {"a": 3.944, "c": 24.362}, "sites": [["Y", "4e", 0, 0, 0.3343], ["Hf", "4e", 0, 0, 0.0796], ["O", "2a", 0, 0, 0], ["O", "8g", 0, 0.5, 0.1031], ["Se", "4e", 0, 0, 0.2065]], "relaxed_in": "r²SCAN", "starting_structure": "a calculated one, made by putting other elements into a structure from the Materials Project or the Crystallography Open Database and relaxing it with the learned potential PET-OMat"}, "values": {"host_band_gap_eV": 3.1, "stable_charges": [0, -1], "further_charges_may_be_stable": true, "transition_levels": [{"charges": "0/-1", "above_valence_band_eV": 0.13, "below_conduction_band_eV": 2.97}], "formation_energy_with_fermi_level_at_valence_band_top_eV": {"0": 1.84, "-1": 1.97}, "formation_energy_with_fermi_level_in_mid_gap_eV": 0.42, "growth_for_these_energies": {"favours_the_defect": "most", "chemical_potentials_from_elements_at_0_K_eV": {"Mg": -2.93, "Y": -5.46}, "in_equilibrium_with": ["the phases into which the crystal would decompose, in its place", "solid Y₂Se₃ from the Materials Project", "solid Y₂O₂Se from the Materials Project", "solid MgSe₂ from the Materials Project", "solid Y₄MgO₄Se₃ from our own calculations"]}, "unpaired_electrons": {"0": 1, "-1": 0}}, "ground_state": {"method": "r²SCAN", "program": "our DFT code", "energy_above_hull_meV_per_atom": 35, "magnetic_order": "none"}, "notes_on_the_results": {"notes": ["Aligned by the mean electrostatic potential, HSE06's valence-band top lies 0.28 eV below r²SCAN's, and its conduction-band bottom 0.23 eV above r²SCAN's, whose gap is 2.60 eV with the supercell's settings. These values leave out spin–orbit coupling, which narrows the ground state's gap by 0.14 eV. Unless it is said below, a deep level stays put while those edges move, so its depth changes by that edge's shift.", "At the level (0/−1) the hole is localised on a pair of Se that were 3.57 Å apart, though it is at the point of spreading. Its energy is taken from the orbital that it empties, in the distorted cell with that orbital filled, since r²SCAN would spread it out, and moves with the valence-band top from r²SCAN to HSE06. In our tests holes that spread this far over their neighbours came out 0.2 to 0.3 eV too deep in a cell of the usual size. So this acceptor may really be shallow. It isn't known whether the defect can turn positive, since no starting structure put a second hole into the first one's distortion.", "At a charge of −1, it has 5 Se at 2.54 to 2.71 Å, where Y had 4 O at 2.49 Å and 5 Se at 2.96 to 3.12 Å (of which 4 O are now 3.22 to 3.26 Å away), and lies 0.7 Å off the site. At a charge of 0 the defect has the localised hole. It is shared by two Se, which close from 3.57 to 3.26 Å and hold 27% of its orbital each.", "These energies put the crystal 35 meV per atom above its competing phases of other formulas, so it is taken as level with them, which narrows the chemical potentials' range or fixes them.", "These further numbers aren't settled. The distortion that traps the hole costs 0.70 eV, so that its light would peak at 2.27 eV.", "O₂ is taken as no richer than at 1000 K and 1 bar, and all else is at 0 K. With the Fermi level less than 1.13 eV below the conduction-band bottom its energy is below zero, so it would form until it had pushed the Fermi level back.", "Only the nearest neighbours are listed, so longer bonds may be left out. HSE06 often makes so wide a gap too narrow, by a few tenths of an eV or, in the widest, by over 2 eV, so levels may lie further from one edge or both than is given, and one just inside the true gap may be missed. The edges' error also passes into the formation energies of charged states, and of those with a shallow or localised carrier."]}, "run_times": {"this_property": ["Our DFT code, HSE06 single point (11 atoms, 49 k-points): 27 s on 16 vCPUs (AMD EPYC).", "Our DFT code, r²SCAN single point with band energies (11 atoms, 144 k-points, bands at 4 k-points): 10 s on 4 vCPUs (AMD EPYC).", "Our DFT code, r²SCAN DFPT Γ-point phonons, permittivity and Born charges with their ground state (11 atoms, 100 k-points, further k-points of its own for the field's response): 35 s on 16 vCPUs (AMD EPYC).", "pydefect, finite-size charge corrections, 17 runs: 2 to 7 s each on 4 vCPUs (AMD EPYC), summing to 57 s.", "Its runs, timed or not, include those on the perfect crystal, and any on an element, but not those behind its hull of competing phases."]}}